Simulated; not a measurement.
{"formula": "Y3Mg2Cu7", "space_group": "R-3m", "property": "Bader charges", "method": {"name": "r²SCAN, with Bader's analysis of the density", "program": "our DFT code", "known_error": "In our tests on over 100 crystals, our DFT code's and VASP's mean charges of an element differed by 0.01 e in the median, and by about 0.3 e at most, in perchlorates, where our DFT code's match a calculation with all the electrons."}, "notes": ["Sites are numbered by element in the order of the structure's list, and are given only where an element's atoms differ by 0.05 e or more.", "A Bader charge is not an oxidation state: in a salt it's usually smaller, and in an alloy it also counts how the atoms share the space.", "Our own script averages the atoms' charges, and gives any maximum of the density on a bond between two like atoms of a non-metal or metalloid to those atoms.", "Electrons between the atoms, as in an electride, count as an atom's unless the density has a maximum there."], "values": {"mean_charges_e": {"Y": 1.52, "Mg": 1.45, "Cu": -1.06}, "charges_of_unlike_sites_e": {"Y1": 1.4, "Y2": 1.58, "Cu1": -0.62, "Cu2": -1.14}, "mean_basin_volumes_Å3": {"Y": 16.7, "Mg": 6.3, "Cu": 20.3}}, "structure": {"cell": {"a": 5.32, "c": 25.065}, "sites": [["Y", "3a", 0, 0, 0], ["Y", "6c", 0, 0, 0.1394], ["Mg", "6c", 0, 0, 0.3331], ["Cu", "3b", 0, 0, 0.5], ["Cu", "18h", 0.1659, 0.8341, 0.2472]], "relaxed_in": "r²SCAN", "starting_structure": "a calculated one from the Alexandria database"}, "ground_state": {"method": "r²SCAN", "program": "our DFT code", "energy_above_hull_meV_per_atom": 95, "magnetic_order": "none"}, "run_times": {"this_property": ["Our DFT code, r²SCAN single point with Bader charges (12 atoms, 500 k-points): 45 s on 4 vCPUs (Intel Xeon)."]}}